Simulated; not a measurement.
{"formula": "InCrMo2O8", "space_group": "P-3m1", "property": "lattice thermal conductivity", "of": {"temperature_K": 300}, "method": {"name": "harmonic phonons by finite displacements in r²SCAN+U", "program": "Our DFT code for the forces and phonopy 4.13 for the interpolation, with our own scripts for the force constants and sums", "known_error": "In our tests of r²SCAN, 11 of 136 crystals with a measured structure had an imaginary mode, and in 7 crystals whose lowest mode was at 20i to 73i cm⁻¹, VASP's lay within 9 cm⁻¹ of it."}, "notes": ["Its magnetic state has less symmetry than its space group, as has any distortion that comes with it, which can split modes, and where it makes two kinds of one named point, the softer is listed.", "The remaining notes are on the crystal's structure and ground state.", "In our tests on oxides, the gap in r²SCAN with a U missed measured ones by 0.5 eV on average, and was about as often too wide as too narrow.", "r²SCAN+U can choose the wrong magnetic order, or give one to a crystal that really has none."], "values": {"conductivity_W_per_m_K": null}, "structure": {"cell": {"a": 5.669, "c": 7.193}, "sites": [["In", "1a", 0, 0, 0], ["Cr", "1b", 0, 0, 0.5], ["Mo", "2d", "1/3", "2/3", 0.2629], ["O", "2d", "1/3", "2/3", 0.0234], ["O", "6i", 0.1608, 0.8392, 0.3389]], "relaxed_in": "r²SCAN+U (U = 1 eV on Cr and 2.7 eV on Mo)", "starting_structure": "a calculated one from the Open Quantum Materials Database"}, "ground_state": {"method": "r²SCAN+U", "program": "our DFT code", "energy_above_hull_meV_per_atom": 168, "magnetic_order": "antiferromagnetic"}, "notes_on_the_results": {"notes": ["No conductivity was calculated, since the Boltzmann equation needs every phonon to be real.", "There are imaginary modes at 6 of the 6 wavevectors that were calculated. The lowest calculated mode is 45i cm⁻¹ at M. It has 56% of its kinetic energy on O and 27% on In. O moves furthest. So the crystal would distort at 0 K, unless zero-point motion prevents it. Heat can make such a structure stable, which harmonic phonons can't show. The interpolation between the waves goes down to 59i cm⁻¹, which may be its own error."]}, "run_times": {"this_property": ["Our DFT code, r²SCAN+U single point, 101 runs (spin-polarised): from 31 s (24 atoms, 64 k-points) to 61 s (48 atoms, 32 k-points) on 16 vCPUs, summing to 75 min.", "Our DFT code, PBEsol+U single point (24 atoms, 24 k-points, spin-polarised): 15 s on 4 vCPUs (AMD EPYC).", "Our DFT code, PBEsol+U relaxation, 2 runs (24 atoms, spin-polarised): 13 s (24 k-points, 6 steps) and 18 s (108 k-points, 2 steps) on 16 vCPUs (AMD EPYC).", "Our DFT code, PBEsol+U single point with band energies, 2 runs (24 atoms, 108 k-points, spin-polarised): 22 s (bands at 31 k-points) and 28 s (bands at 74 k-points) on 16 vCPUs (AMD EPYC).", "Our DFT code, PBEsol+U DFPT permittivity and Born charges with their ground state (24 atoms, 45 k-points, further k-points of its own for the field's response, spin-polarised): 41 s on 16 vCPUs (AMD EPYC).", "phonopy, phonon spectrum and thermal properties from given force constants (12 atoms): 4 s on 4 vCPUs (AMD EPYC).", "phonopy, phonon density of states from given force constants (12 atoms): 3 s on 4 vCPUs (AMD EPYC).", "Together these used 21 vCPU-hours."]}}